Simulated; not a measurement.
{"formula": "Ca2Ge", "space_group": "Pnma", "property": "band gap", "method": {"name": "HSE06, without phonons or spin–orbit coupling, but for the values that name the coupling", "program": "dft"}, "structure": {"cell": {"a": 7.654, "b": 4.832, "c": 9.015}, "sites": [["Ca", "4c", 0.0188, 0.25, 0.1768], ["Ca", "4c", 0.1531, 0.25, 0.5757], ["Ge", "4c", 0.2536, 0.25, 0.8965]], "relaxed_in": "r²SCAN", "starting_structure": "a calculated one from the Materials Project"}, "values": {"band_gap_eV": 0.74, "gap_type": "direct", "valence_top_at": "Γ", "conduction_bottom_at": "Γ", "least_direct_gap_eV": 0.74, "band_gap_with_spin_orbit_eV": 0.74}, "ground_state": {"method": "r²SCAN", "program": "dft", "energy_above_hull_meV_per_atom": 0, "band_gap_eV": 0.6, "magnetic_order": "none"}, "notes_on_the_results": {"notes": ["Spin–orbit coupling doesn't change the gap in r²SCAN on this structure, and so is taken not to change HSE06's."], "on_the_method": {"known_error": "In our tests on 27 semiconductors to which it gave under 1 eV, HSE06 missed the measured gap by 0.2 eV on average."}}, "run_times": {"this_property": ["HSE06 single point with band energies (12 atoms, 54 k-points, bands at 3 k-points): 2.6 min on 16 vCPUs (AMD EPYC).", "r²SCAN+SOC single point with band energies (12 atoms, 54 k-points, with a search for the band edges): 2.0 min on 16 vCPUs (AMD EPYC).", "Together these used 73 vCPU-minutes.", "Of these, the runs added for a study of the band edges with spin–orbit coupling used 32 vCPU-minutes."]}}